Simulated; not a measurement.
{"formula": "NiGeIrO6", "space_group": "P-31c", "property": "magnetic ground state among collinear orders", "method": {"name": "r²SCAN+U (U = 2.4 eV on Ni)", "program": "dft", "known_error": "On oxides and halides with a U in our tests, it told rightly whether a magnet has a net moment or is an antiferromagnet in 158 of 184, missed measured ordered moments by 0.3 μB on average, and gave an order to 10 of 11 that really have none. Its competing phases and elements may have used any of our builds. Put on one zero, their energies agreed within 0.13 meV per atom in nine of ten, but about one magnetic run in fifty ended in another state."}, "notes": ["The moments are spins alone, and a site's is that within a sphere whose radius is about 0.4 of its atom's shortest bond. That holds only a third to three quarters of a 4d or 5d ion's spin.", "The values with spin–orbit coupling rest on a further run, with no atom moved and the spins started along c. All the others leave it out.", "The magnetic orders were compared without spin–orbit coupling, which is strong on Ir, and can change which is lowest."], "caution": "Some of these results are doubtful; see the notes after them.", "values": {"magnetic_order": "antiferromagnetic", "kind_of_order_is_decided_in_this_method": true, "net_moment_μB_per_formula_unit": 0.0, "site_moments_μB": {"Ni": [1.7, -1.7], "Ir": [0.97, -0.97], "O": [0.15, -0.15]}, "with_spin_orbit": {"sizes_of_spin_moments_μB": {"Ni": 1.7, "Ir": 0.89, "O": 0.14}}, "without_it_on_the_same_k_points": {"sizes_of_spin_moments_μB": {"Ni": 1.7, "Ir": 0.97, "O": 0.15}}, "list_of_orders": [{"order": "the ground state's order (spins opposed in 2/3 of the Ir–Ni pairs at 3.60 Å and 2/3 of the Ir–Ir pairs at 5.21 Å)", "energy_meV_per_magnetic_atom": -88}, {"order": "spins opposed in half of the Ir–Ni pairs at 3.60 Å and 2/3 of the Ir–Ir pairs at 5.21 Å", "energy_meV_per_magnetic_atom": -78}, {"order": "spins opposed in half of the Ir–Ni pairs at 3.60 Å and 1/3 of the Ir–Ir pairs at 5.21 Å", "energy_meV_per_magnetic_atom": -78}, {"order": "Ir opposed to Ni (spins opposed in all of the Ir–Ni pairs at 3.60 Å and none of the Ir–Ir pairs at 5.21 Å)", "energy_meV_per_magnetic_atom": -53}, {"order": "parallel spins", "energy_meV_per_magnetic_atom": 0}]}, "structure": {"cell": {"a": 4.97, "c": 8.664}, "sites": [["Ni", "2b", 0, 0, 0], ["Ge", "2c", "1/3", "2/3", 0.25], ["Ir", "2d", "2/3", "1/3", 0.25], ["O", "12i", 0.0059, 0.3547, 0.1323]], "relaxed_in": "r²SCAN+U (U = 2.4 eV on Ni)", "starting_structure": "a calculated one from the Alexandria database"}, "ground_state": {"method": "r²SCAN+U", "program": "dft", "energy_above_hull_meV_per_atom": 89}, "notes_on_the_results": {"notes": ["By their coarse meshes of k-points, the list's energies can be several meV off.", "Spins are opposed in 2/3 of the Ir–Ni pairs at 3.60 Å and in none of the Ni–Ni pairs at 4.33 Å. The spins form alternating (110) layers, 2.5 Å apart.", "This is the lowest state found from ten collinear starts. The list's distances and energies, per Ni or Ir atom, are from rougher runs with fewer k-points, on the structure relaxed from parallel spins. With the two compared states relaxed and with the full k-points, this state lies 91 meV per Ni or Ir atom below parallel spins. The list leaves out further states, from −70 up. In the list, the states at −53 and 0 are metals.", "The electrons with a U may settle in several states, and this is the lowest that a search found in this cell.", "The ground state's band edges weren't searched for again with spin–orbit coupling, so its gap with that may be too wide.", "The crystal has moments on Ir, which has no U, and in our tests on such compounds the gap in r²SCAN+U was typically a third of HSE06's."]}}